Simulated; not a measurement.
{"formula": "K2PtS2", "space_group": "Immm", "property": "elastic stiffness", "method": {"name": "r²SCAN, from the stresses under strains of about 1% with the atoms relaxed, at 0 K", "program": "our DFT code", "known_error": "In our tests of r²SCAN on semiconductors and insulators without moments, the bulk modulus was typically 6% from the measured one (167 crystals), and the shear modulus 4%, mostly too high (57)."}, "notes": ["The constants are the independent ones, in Voigt's notation, with x along a and y in the plane of a and b.", "The first three moduli are a polycrystal's, as Hill's means of Reuss's and Voigt's bounds, and they give the sound speeds and the Debye temperature. The hydrostatic bulk modulus is a single crystal's, in the limit of zero pressure. The minimum conductivity is Cahill's estimate of what vibrations alone would carry in the same solid fully disordered, at high temperature, and isn't the crystal's.", "An elastically stable crystal can still have unstable vibrations.", "The values leave out spin–orbit coupling.", "The remaining notes are on the crystal's structure and ground state.", "The gap in r²SCAN is typically 20 to 30% too narrow, by our tests."], "structure": {"cell": {"a": 3.617, "b": 7.106, "c": 9.402}, "sites": [["K", "4i", 0, 0, 0.3069], ["Pt", "2b", 0, 0.5, 0.5], ["S", "4g", 0, 0.2163, 0]], "relaxed_in": "r²SCAN", "starting_structure": "a measured one from the Crystallography Open Database"}, "values": {"bulk_modulus_GPa": 40.2, "shear_modulus_GPa": 21.5, "young_modulus_GPa": 54.8, "poisson_ratio": 0.27, "elastically_stable": true, "elastic_constants_GPa": {"C11": 137, "C12": 29.0, "C13": 16.7, "C22": 62.5, "C23": 16.7, "C33": 62.7, "C44": 14.4, "C55": 12.5, "C66": 25.4}, "density_g_per_cm3": 4.64, "hydrostatic_bulk_modulus_GPa": 37.4, "bulk_modulus_bounds_GPa": [37.4, 43.0], "shear_modulus_bounds_GPa": [19.3, 23.8], "universal_anisotropy_index": 1.3, "bulk_over_shear_modulus": 1.87, "young_moduli_along_x_y_z_GPa": [123, 53.5, 57.6], "linear_compressibilities_along_x_y_z_per_TPa": [3.45, 11.2, 12.1], "longitudinal_sound_speed_km_per_s": 3.86, "transverse_sound_speed_km_per_s": 2.16, "mean_sound_speed_km_per_s": 2.4, "debye_temperature_K": 247, "minimum_lattice_thermal_conductivity_W_per_m_K": 0.54}, "ground_state": {"method": "r²SCAN", "program": "our DFT code", "energy_above_hull_meV_per_atom": 0, "magnetic_order": "none"}, "notes_on_the_results": {"notes": ["The remaining notes are on the crystal's structure and ground state.", "An estimate puts this formula's other structure higher. It rests on a stored DFT result in VASP's r²SCAN+D3, shifted by a fit to the scale of our DFT code's r²SCAN. Only the shift depends on a structure that a learned potential relaxed."]}, "run_times": {"this_property": ["Our DFT code, r²SCAN relaxation in a fixed cell for the elastic constants, 7 runs (5 atoms, 144 k-points): from 9 s (1 step) to 13 s (4 steps) on 4 vCPUs (AMD EPYC), summing to 84 s."]}}